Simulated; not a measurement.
{"formula": "SrLaZnRuO6", "space_group": "Pc", "property": "refractive index and optical absorption", "method": {"name": "r²SCAN by independent particles, moved to HSE06's gap, without excitons, local fields, phonons or spin–orbit coupling", "program": "dft", "known_error": "We have no test on magnets, and in our tests on 54 other crystals with direct gaps over 1.2 eV, it missed the refractive index measured below the gap by 3% on average."}, "notes": ["In a magnet one shift for all transitions is crude, and those within an ion's own shell, which colour many such crystals, are missing. r²SCAN misplaces the f levels of La, so the transitions from or to them are unreliable.", "The onsets share the error of HSE06's gap. In our one test on a magnet of a 4d or 5d metal HSE06's gap was about 2 eV wider than the measured one, and in 44 magnetic insulators of 3d metals it missed by 0.7 eV on average.", "The remaining notes are on the crystal's structure and ground state.", "r²SCAN can choose the wrong magnetic order, or give one to a crystal that really has none."], "caution": "The crystal's structure or ground state is in some doubt; see the notes after the results.", "structure": {"cell": {"a": 5.588, "b": 5.617, "c": 9.661, "beta": 125.26}, "sites": [["Sr", "2a", 0, 0.2193, 0], ["La", "2a", 0.4882, 0.2883, 0.5012], ["Zn", "2a", 0.7449, 0.2446, 0.2506], ["Ru", "2a", 0.2448, 0.2488, 0.75], ["O", "2a", 0.0073, 0.4623, 0.7838], ["O", "2a", 0.0833, 0.0323, 0.2892], ["O", "2a", 0.42, 0.4791, 0.2128], ["O", "2a", 0.4849, 0.0457, 0.7101], ["O", "2a", 0.5497, 0.2673, 0.9919], ["O", "2a", 0.9237, 0.2389, 0.5072]], "relaxed_in": "r²SCAN", "starting_structure": "a calculated one from the Materials Project"}, "values": {"refractive_index_at_long_wavelengths": 2.34, "electronic_permittivity": 5.5, "refractive_index_at_589_nm": 2.5, "refractive_index_at_589_nm_by_polarisation": {"at 54° from c": 2.48, "at 19° from a": 2.5, "along b": 2.51}, "birefringence_at_long_wavelengths": 0.021, "birefringence_at_589_nm": 0.039, "abbe_number": 8.7, "onset_of_direct_absorption_at_1_per_μm_eV": 2.82, "onset_above_band_gap_eV": 0.06, "onset_of_direct_absorption_at_10_per_μm_eV": 2.97, "direct_absorption_at_589_nm_per_μm": 0, "efficiency_of_an_ideal_solar_cell_0.5_μm_thick_by_direct_absorption_percent": 6.7}, "ground_state": {"method": "r²SCAN", "program": "dft", "energy_above_hull_meV_per_atom": 0, "magnetic_order": "antiferromagnetic"}, "notes_on_the_results": {"notes": ["Every transition is moved up by 1.29 eV, which makes the least direct gap 2.79 eV, as in HSE06. The band gap in HSE06 is 2.76 eV, and without phonons nothing is absorbed between the two.", "The transition across r²SCAN's least direct gap is forbidden or nearly so: its Kane energy 2|p|²/m is under 0.01 eV. No transition at that point up to 3.0 eV higher has a mean Kane energy of 1 eV.", "The polarisations' onsets lie close together: their spread, from where one reaches 1 per μm to where all do, is 0.02 eV.", "Up to 10 eV, the mean ε₂, smoothed, has peaks of 2.8 at 3.1 eV, 4.6 at 4.7 eV, 6.0 at 5.9 eV and 5.3 at 6.5 eV.", "Sunlight (AM1.5G) offers 3.4 mA/cm² above the band gap of 2.76 eV, of which a film 500 nm thick on a mirror, with no reflection at its front, absorbs 3.0. With only the radiative loss of a perfect absorber with that gap, a film's efficiency would be 6.7%.", "The remaining notes are on the crystal's structure and ground state.", "Without a U, the gap in r²SCAN of a compound with moments on an open d shell can be several times too narrow.", "The ground state leaves out spin–orbit coupling, which is strong on Ru, and can change or remove the moments, and with them the order and any gap."]}, "run_times": {"this_property": ["HSE06 single point with band energies (40 atoms, 16 k-points, bands at 5 k-points, spin-polarised): 1.8 min on 32 vCPUs (AMD EPYC).", "r²SCAN single point with independent-particle optics (40 atoms, 96 k-points, 199 empty bands, spin-polarised): 96 min on 16 vCPUs (Intel Xeon).", "r²SCAN single point with independent-particle optics (40 atoms, 96 k-points, 1 k-point for the optics, 143 empty bands, spin-polarised): 18 s on one H100 GPU.", "Together these used 26 vCPU-hours and 18 s of an H100."]}}